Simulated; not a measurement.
{"formula": "KSrScBr6", "space_group": "P-31c", "property": "relaxed structure and formation energy", "method": {"name": "r²SCAN+rVV10", "program": "dft"}, "notes": ["A learned potential took the relaxation's first steps, and DFT finished it. No distortion of lower symmetry was looked for, except any that an order of spins or orbitals brings, so the crystal may be unstable against one.", "The hull is built from a list of measured and predicted phases of these elements, in the same method. Most of those were relaxed by a learned potential and then loosely by DFT, which in a few left the potential's cell as it was.", "In our tests the cohesive energies of 22 transition metals missed by 0.4 eV per atom on average, and a compound carries its elements' errors in proportion.", "Our list of phases has no other structure of this formula, so none was compared.", "The gap of a halide in r²SCAN+rVV10 is typically 25 to 35% too narrow, by our tests."], "structure": {"cell": {"a": 7.444, "c": 13.162}, "sites": [["K", "2b", 0, 0, 0], ["Sr", "2c", "1/3", "2/3", 0.25], ["Sc", "2d", "2/3", "1/3", 0.25], ["Br", "12i", 0.0381, 0.3839, 0.6315]], "relaxed_in": "r²SCAN+rVV10", "before_relaxation": {"source": "a calculated one from the Alexandria database", "space_group": "P-31c", "cell": {"a": 7.545, "c": 13.912}, "sites": [["K", "2b", 0, 0, 0], ["Sr", "2c", "1/3", "2/3", 0.25], ["Sc", "2d", "2/3", "1/3", 0.25], ["Br", "12i", 0.0386, 0.3855, 0.6373]]}}, "values": {"formation_energy_eV_per_atom": -2.095, "energy_above_hull_meV_per_atom": 36, "cohesive_energy_eV_per_atom": 3.87, "band_gap_eV": 3.75, "gap_is_direct": false, "least_direct_gap_eV": 3.77, "density_g_per_cm3": 3.42, "volume_Å3_per_atom": 35.09, "magnetic_order": "none", "dimensions_of_bonding": 3, "is_polar": false, "nearest_neighbours_Å": {"Sc–Br": 2.66, "Sr–Br": 3.03, "K–Br": 3.23}, "neighbours": {"K": "6 Br at 3.23 Å [KBr₆ octahedron, angles 86 to 94°]", "Sr": "6 Br at 3.03 Å [SrBr₆ octahedron, angles 76 to 96°]", "Sc": "6 Br at 2.66 Å [ScBr₆ octahedron]", "Br": "1 Sc at 2.66 Å, 1 Sr at 3.03 Å and 1 K at 3.23 Å"}, "lowest_mixture_of_other_formulas": [{"formula": "KSr2Br5", "space_group": "P2_1/c", "share_of_atoms": 0.444, "formation_energy_eV_per_atom": -2.334, "structure_is_from": "the Materials Project"}, {"formula": "ScBr3", "space_group": "R-3", "share_of_atoms": 0.37, "formation_energy_eV_per_atom": -1.954, "structure_is_by_analogy": true}, {"formula": "K3ScBr6", "space_group": "P2_1/c", "share_of_atoms": 0.185, "formation_energy_eV_per_atom": -2.0, "structure_is_by_analogy": true}], "energy_above_that_mixture_meV_per_atom": 36}, "notes_on_the_results": {"notes": ["Through its 6 Br, Sr shares edges with 3 Sc. Through its 6 Br, Sc shares edges with 3 Sr. That count leaves out K.", "The formation energy is relative to bcc K, fcc Sr (ferromagnetic in r²SCAN+rVV10, unlike the real metal; the moments lower that metal by about 8 meV per Sr atom), hcp Sc (ferromagnetic in r²SCAN+rVV10, unlike the real metal; the moments lower that metal by about 40 meV per Sc atom) and solid Br₂.", "No moments survive from a start with parallel spins.", "The band gap is indirect, from Γ to M. The least direct gap lies at Γ."], "on_the_method": {"known_error": "On compounds with a large volume per atom in our tests, it missed measured formation enthalpies by 0.06 eV per atom and volumes by 1.7% on average. Its competing phases and elements may have used any of our builds. Put on one zero, their energies agreed within 0.13 meV per atom in nine of ten, but about one magnetic run in fifty ended in another state."}}, "run_times": {"relaxation_and_ground_state": ["The learned potential PET-MAD, first guess at the structure, which DFT may not use (18 atoms): 15 s on 4 vCPUs (AMD EPYC).", "r²SCAN+rVV10 single point (18 atoms, 18 k-points, spin-polarised): 21 s on 4 vCPUs (Intel Xeon).", "r²SCAN+rVV10 relaxation, 2 runs (18 atoms): 12 s (75 k-points, 2 steps) and 15 s (18 k-points, 7 steps) on 16 vCPUs (Intel Xeon).", "r²SCAN+rVV10 single point with band energies, 2 runs (18 atoms, 18 k-points): 8 s (bands at 11 k-points) and 10 s (bands at 25 k-points) on 16 vCPUs (Intel Xeon).", "Together these used 14 vCPU-minutes."]}}